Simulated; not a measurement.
{"formula": "YPSe2S2", "space_group": "P-1", "property": "electric field gradients and quadrupole couplings", "method": {"name": "r²SCAN+rVV10", "program": "dft", "known_error": "In our tests on 74 crystals, 83 quadrupole couplings of various elements lay typically 10% from the measured ones, and within 25% four times in five, though small ones can be far off."}, "notes": ["The gradients are for atoms at rest. Vzz is the tensor's principal value of largest size. A coupling is the size of eQVzz/h, for the isotope's tabulated quadrupole moment Q (Stone, IAEA, INDC(NDS)-0833, 2021). A site's number counts its element's sites in the structure's order.", "The remaining notes are on the crystal's structure and ground state.", "The gap in r²SCAN+rVV10 is typically 20 to 30% too narrow, by our tests."], "structure": {"cell": {"a": 6.524, "b": 6.733, "c": 6.853, "alpha": 86.01, "beta": 87.14, "gamma": 84.84}, "sites": [["Y", "2i", 0.2068, 0.2064, 0.0664], ["P", "2i", 0.3038, 0.7627, 0.795], ["Se", "2i", 0.1081, 0.5202, 0.7451], ["Se", "2i", 0.3777, 0.764, 0.1093], ["S", "2i", 0.1016, 0.0125, 0.7414], ["S", "2i", 0.4393, 0.2474, 0.3778]], "relaxed_in": "r²SCAN+rVV10", "starting_structure": "a calculated one from the Open Quantum Materials Database"}, "values": {"sites": {"Y": {"Vzz_1e21_V_per_m2": -3.72, "asymmetry": 0.78}, "P": {"Vzz_1e21_V_per_m2": -1.79, "asymmetry": 0.35}, "Se1": {"Vzz_1e21_V_per_m2": 42.2, "asymmetry": 0.07}, "Se2": {"Vzz_1e21_V_per_m2": 41.2, "asymmetry": 0.05}, "S1": {"Vzz_1e21_V_per_m2": 16.9, "asymmetry": 0.1, "Vzz_axis": "towards a neighbouring P", "isotope": "33S", "quadrupole_coupling_size_MHz": 28.4, "highest_NQR_line_MHz": 14.2}, "S2": {"Vzz_1e21_V_per_m2": 18.1, "asymmetry": 0.17, "Vzz_axis": "towards a neighbouring P", "isotope": "33S", "quadrupole_coupling_size_MHz": 30.4, "highest_NQR_line_MHz": 15.3}}}, "ground_state": {"method": "r²SCAN+rVV10", "program": "dft", "energy_above_hull_meV_per_atom": 4, "magnetic_order": "none"}, "notes_on_the_results": {"notes": ["By Löwdin's projections, S1's p orbital along the axis of Vzz holds 1.20 electrons, and the two across it 1.68 each on average; S2's p orbital along the axis of Vzz holds 1.16 electrons, and the two across it 1.69 each on average. These counts move charge from anions to cations, so they compare only between sites with like neighbours, and to about 0.03 electron. In our tests such counts followed large changes of a gradient, but not always those of about 10%."]}, "run_times": {"this_property": ["r²SCAN+rVV10 single point with electric field gradients (12 atoms, 144 k-points): 14 s on 16 vCPUs (AMD EPYC).", "r²SCAN+rVV10 single point (12 atoms, 144 k-points): 20 s on 16 vCPUs (AMD EPYC).", "Together these used 9.1 vCPU-minutes."]}}